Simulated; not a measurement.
{"formula": "MoGe2", "space_group": "Pnma", "property": "Seebeck coefficient against doping and temperature", "of": {"carriers": "electrons"}, "method": {"name": "Boltzmann equation at a constant relaxation time, on r²SCAN's bands with spin–orbit coupling", "program": "The DFT code and BoltzTraP2 26.3.1", "known_error": "In our tests on six undoped semimetals at 300 K, it had the wrong sign in four, and missed the measured coefficients by 9 to 177 μV/K. In later tests with the DFT code on ScAs and WSi₂, whose bands overlap by over 1 eV, it had the right signs, and missed their small coefficients by up to 7 μV/K. Our only test on a doped crystal whose bands overlap by over 0.1 eV in r²SCAN was Cu₃SbSe₄, which is really a semiconductor, and there it missed measured coefficients by up to 340 μV/K. Our checks add no k-points between the lines that a note describes, so a value can occasionally be off by several times what they show, above all where many bands cross near an edge, as in a supercell."}, "notes": ["Each mass is that of one parabolic band with as many electrons and the same conductivity or Seebeck coefficient. Those are of the electrons alone, and count the undoped crystal's own among them.", "The values without an axis are for grains of all orientations side by side.", "While one sign of carrier conducts, the coefficient depends on how the relaxation time changes with energy, and not on its length. The second set of values has scattering in proportion to the density of states, which in doped crystals missed measurements by more, nearly always falling short, and sometimes had the wrong sign. Among undoped semimetals it had the measured sign in CoSi, NbP, NbAs, TaAs and ScAs, but on r²SCAN's bands not in Fe₂VAl.", "Doping only moves the Fermi level in the static crystal's bands, which is crude at 10²¹ per cm³. Phonon drag and polarons are left out, and whether the crystal can be so doped or so heated isn't calculated."], "caution": "Some of these results are doubtful; see the notes after them.", "structure": {"cell": {"a": 6.349, "b": 3.462, "c": 8.575}, "sites": [["Mo", "4c", 0.2498, 0.25, 0.1711], ["Ge", "4c", 0.0632, 0.25, 0.8685], ["Ge", "4c", 0.1352, 0.25, 0.4597]], "relaxed_in": "r²SCAN", "starting_structure": "a measured one from the Crystallography Open Database"}, "values": {"net_doping_per_cm3": [1e+18, 1e+19, 1e+20, 1e+21], "seebeck_coefficient_microvolt_per_K": {"300 K": [3, 3, 0, -26], "600 K": [1, 1, -4, -44], "900 K": [-7, -8, -13, -54]}, "seebeck_coefficient_with_scattering_by_density_of_states_microvolt_per_K": {"300 K": [-23, -23, -24, -18], "600 K": [-39, -39, -40, -33], "900 K": [-50, -50, -51, -42]}, "seebeck_coefficient_by_axis_microvolt_per_K": {"a": {"300 K": [-27, -27, -28, -23], "600 K": [-40, -40, -43, -44], "900 K": [-46, -47, -50, -59]}, "b": {"300 K": [42, 41, 38, -18], "600 K": [66, 66, 62, -21], "900 K": [74, 73, 69, -11]}, "c": {"300 K": [-6, -6, -6, -33], "600 K": [-25, -25, -27, -54], "900 K": [-49, -49, -52, -70]}}, "conductivity_over_relaxation_time_1e18_per_ohm_m_s": {"300 K": [32, 32, 32, 47], "600 K": [35, 35, 35, 49], "900 K": [39, 39, 39, 52]}, "conductivity_over_relaxation_time_by_axis_1e18_per_ohm_m_s": {"a": {"300 K": [30, 30, 32, 59], "600 K": [33, 33, 35, 61], "900 K": [38, 38, 40, 62]}, "b": {"300 K": [32, 31, 29, 25], "600 K": [35, 35, 32, 27], "900 K": [39, 39, 37, 30]}, "c": {"300 K": [35, 35, 35, 58], "600 K": [36, 36, 37, 60], "900 K": [39, 39, 40, 64]}}, "undoped_seebeck_coefficient_microvolt_per_K": {"300 K": 3, "600 K": 1, "900 K": -7}, "undoped_seebeck_coefficient_with_scattering_by_density_of_states_microvolt_per_K": {"300 K": -23, "600 K": -39, "900 K": -50}, "undoped_seebeck_coefficient_by_axis_microvolt_per_K": {"a": {"300 K": -27, "600 K": -40, "900 K": -46}, "b": {"300 K": 42, "600 K": 66, "900 K": 74}, "c": {"300 K": -6, "600 K": -25, "900 K": -49}}, "undoped_conductivity_over_relaxation_time_1e18_per_ohm_m_s": {"300 K": 32, "600 K": 35, "900 K": 39}, "undoped_conductivity_over_relaxation_time_by_axis_1e18_per_ohm_m_s": {"a": {"300 K": 30, "600 K": 33, "900 K": 38}, "b": {"300 K": 32, "600 K": 35, "900 K": 39}, "c": {"300 K": 35, "600 K": 36, "900 K": 39}}, "undoped_carriers_of_each_sign_per_cm3": {"300 K": 2.8e+20, "600 K": 3.4e+20, "900 K": 4.3e+20}, "fermi_level_above_the_conduction_band_bottom_eV": {"300 K": [0.2, 0.2, 0.22, 0.4], "600 K": [0.21, 0.21, 0.23, 0.4], "900 K": [0.22, 0.22, 0.24, 0.4]}, "conductivity_mass_in_electron_masses": {"300 K": [0.43, 0.43, 0.45, 0.6], "600 K": [0.47, 0.47, 0.49, 0.6], "900 K": [0.52, 0.52, 0.53, 0.61]}, "seebeck_mass_in_electron_masses": {"300 K": [0.65, 0.65, 0.66, 0.93], "600 K": [0.72, 0.73, 0.73, 0.91], "900 K": [0.79, 0.79, 0.8, 0.9]}, "highest_power_factor_over_relaxation_time_1e10_W_per_m_K2_s": {"300 K": 3.2, "600 K": 9.4, "900 K": 15}, "doping_at_that_power_factor_per_cm3": {"300 K": 1e+21, "600 K": 1e+21, "900 K": 1e+21}, "seebeck_coefficient_at_that_power_factor_microvolt_per_K": {"300 K": -26, "600 K": -44, "900 K": -54}, "overlap_of_these_bands_eV": 0.37}, "ground_state": {"method": "r²SCAN", "program": "dft", "energy_above_hull_meV_per_atom": 0, "magnetic_order": "none"}, "notes_on_the_results": {"notes": ["The undoped crystal's own electrons and holes change the coefficient by 10 μV/K or more up to 10²⁰ per cm³ at 300 K, up to 10²⁰ at 600 K and up to 10²¹ at 900 K, and the second set's often at heavier doping and lower temperature too. Those values, of which some even have their sign reversed, hang on the overlap, and on giving electrons and holes the same relaxation time.", "The bands have an overlap of 0.37 eV, against an overlap of 0.39 eV without spin–orbit coupling. A narrow gap or an overlap can change much with the method, and these results with it.", "Within 0.3 eV of their bottom, the conduction bands have minima at a point near k = (0.03, 0.06, 0) (2 valleys) and at a point near k = (0, 0.14, 0.15) (4 valleys, 0.05 eV higher). Here k is in the reciprocal axes of the conventional cell. Valleys with a barrier of under 15 meV between them count as one. Where two bands cross, the interpolation can make the crossing look like a valley.", "The sums count the calculated bands' states within 1.2 eV of the band edges, with BoltzTraP2's limit on the Fermi function's argument (fd._FD_XMAX) set to 60. For the second set, our script finds the mean squared velocity at each energy in bins of 0.005 meV, on up to eight randomly shifted k-meshes.", "BoltzTraP2 interpolated the bands from 1,584 k-points that symmetry leaves distinct, and misses further points near the edges by about 1 meV. The crystal's lattice planes lie up to 8.6 Å apart, so each k-point near a band edge was put on a line of 12 across the zone, at right angles to those planes. As a check, the sums were repeated with lines of half as many, and with a Fourier series that is smoother from one line to the next, and on a coarser mesh of the interpolated bands, each time with other random shifts. That changes the given tables of Seebeck coefficients and conductivities by 4% or less, with a coefficient's size taken as at least 86 μV/K and at most 500.", "If the real crystal has a gap, even HSE06 may leave it too narrow or closed, since the structure was relaxed without one, which can move the bonds that set it.", "The undoped values hang on the overlap, and the coefficient above all on the assumption that electrons and holes have the same relaxation time. At 300 and 600 K the two sets disagree even in its sign, so the bands alone don't settle it.", "The highest power factor is sought among the dopings of 10¹⁷ to 10²¹ per cm³ that give the coefficient the carriers' own sign, and leave the Fermi level within 0.5 eV of the overlap. At 300, 600 and 900 K it is still rising at one of those limits. At 300, 600 and 900 K its coefficient is under 100 μV/K in size, so the carriers' own conduction of heat would leave a poor thermoelectric."]}, "run_times": {"this_property": ["r²SCAN+SOC single point with band energies, 11 runs (12 atoms, 270 k-points): from 23 s (bands at 46 k-points) to 3.4 min (bands at 187 k-points) on 16 vCPUs, summing to 16 min.", "BoltzTraP2, band interpolation and Boltzmann transport, 4 runs (12 atoms, 10 bands): from 33 s to 92 s (both of those: 1,584 irreducible k-points) on 4 vCPUs (Intel Xeon), summing to 4.2 min.", "BoltzTraP2, band interpolation and search for valleys (12 atoms, 10 bands, 653 irreducible k-points): 23 s on 4 vCPUs (AMD EPYC).", "Together these used 4.5 vCPU-hours."]}}